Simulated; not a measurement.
{"formula": "In2GaF5", "space_group": "I4mm", "property": "refractive index and optical absorption", "method": {"name": "r²SCAN+rVV10 by independent particles, moved to HSE06's gap, without excitons, local fields, phonons or spin–orbit coupling", "program": "dft", "known_error": "In our tests on 54 crystals with direct gaps over 1.2 eV, it missed the refractive index measured below the gap by 3% on average, while Abbe numbers were about a quarter too high, and absorption near the edge was often only half the measured."}, "notes": ["Local fields would lower the index and the absorption most for light polarised perpendicular to its layers. In our tests on four layered semiconductors, that index less the one within the layers was 0.2 to 0.6 too high, so a large birefringence may be half the real one, and a small one many times too small or of the wrong sign.", "The onsets share the error of HSE06's gap. In our tests on 31 oxides and halides of Zn, Cd, Ga, In, Ge, Sn or Sb, HSE06's gap was nearly always narrower than the measured one, by 0.55 eV on average.", "Coordinates of k are in the reciprocal axes of the conventional cell.", "The remaining notes are on the crystal's structure and ground state.", "The gap of a halide in r²SCAN+rVV10 is typically 25 to 35% too narrow, by our tests."], "caution": "The crystal's structure or ground state is in some doubt; see the notes after the results.", "values": {"refractive_index_at_long_wavelengths": 1.81, "electronic_permittivity": 3.26, "refractive_index_at_589_nm": 1.89, "refractive_index_at_589_nm_by_polarisation": {"across c": 1.92, "along c": 1.83}, "birefringence_at_long_wavelengths": 0.064, "birefringence_at_589_nm": 0.088, "abbe_number": 13, "onset_of_direct_absorption_at_1_per_μm_eV": 3.69, "onset_above_band_gap_eV": 0.34, "onset_of_direct_absorption_at_10_per_μm_eV": 3.84, "direct_absorption_at_589_nm_per_μm": 0, "efficiency_of_an_ideal_solar_cell_0.5_μm_thick_by_direct_absorption_percent": 0.7}, "structure": {"cell": {"a": 5.852, "c": 8.836}, "sites": [["In", "4b", 0, 0.5, 0], ["Ga", "2a", 0, 0, 0.2232], ["F", "2a", 0, 0, 0.4259], ["F", "8c", 0.2166, 0.2166, 0.1638]], "relaxed_in": "r²SCAN+rVV10", "starting_structure": "a calculated one from the Alexandria database"}, "ground_state": {"method": "r²SCAN+rVV10", "program": "dft", "energy_above_hull_meV_per_atom": 122, "magnetic_order": "none"}, "notes_on_the_results": {"notes": ["Every transition is moved up by 0.60 eV, which makes the least direct gap 3.50 eV, as in HSE06. The band gap in HSE06 is 3.35 eV, and without phonons nothing is absorbed between the two.", "The transition across r²SCAN+rVV10's least direct gap, at the zone-boundary point k = (0, 0, 1), is forbidden or nearly so: its Kane energy 2|p|²/m is under 0.01 eV. The first transition at that point whose mean Kane energy is 1 eV or more lies 0.75 eV higher.", "Some polarisation reaches 1 per μm at 3.65 eV, and at 3.95 eV all of them do, a spread of 0.30 eV. By axis, it is first reached at 3.65 eV across c and 3.95 eV along c.", "Up to 10 eV, the mean ε₂, smoothed by 0.1 eV, has peaks of 4.8 at 5.2 eV and 2.3 at 8.0 eV.", "The remaining notes are on the crystal's structure and ground state.", "Another structure of this formula, one from Alexandria in space group C2/c, lies 86 meV per atom below the crystal."]}, "run_times": {"this_property": ["HSE06 single point with band energies (8 atoms, 75 k-points, bands at 5 k-points): 18 s on 16 vCPUs (AMD EPYC).", "r²SCAN+rVV10 single point with independent-particle optics (8 atoms, 5×5×5 k-mesh, 68 bands, k·p interpolation between the k-points): 26 s on 4 vCPUs (AMD EPYC).", "r²SCAN+rVV10 single point with independent-particle optics (8 atoms, 5×5×5 k-mesh, 1 k-point for the optics, 15 empty bands): 22 s on 4 vCPUs (AMD EPYC).", "Together these used 8.0 vCPU-minutes."]}}